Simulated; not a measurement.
{"formula": "Ba3NpNb2O9", "space_group": "P-3m1", "property": "magnetic ground state among collinear orders", "method": {"name": "r²SCAN", "program": "dft", "known_error": "On compounds of Ce, Yb and the actinides in our tests, it told rightly whether a magnet has a net moment or is an antiferromagnet in 29 of 41, and gave moments to 30 of 43 that have no magnetic order."}, "notes": ["The moments are spins alone, and a site's is that within a sphere whose radius is about 0.4 of its atom's shortest bond. That holds only a third to three quarters of a 4d or 5d ion's spin.", "The values with spin–orbit coupling rest on a further run, with no atom moved and the spins started along c. All the others leave it out. A small change in an actinide's spin doesn't show that the coupling matters little.", "A partly filled 5f shell has several states in r²SCAN, and a calculation can end in one that is up to 0.1 eV per atom above the lowest, with another gap and another ranking of the magnetic orders.", "The moments on neptunium are the spins alone, without the orbital moment, which opposes the spin and is usually as large or larger. The real moments on neptunium, and their order, may be quite different, or they may vanish.", "Without a U, r²SCAN can turn an insulating oxide or halide with moments into a metal.", "r²SCAN can give a metal moments that are too large, or that the real one lacks, and can choose the wrong order."], "caution": "Some of these results are doubtful; see the notes after them.", "values": {"magnetic_order": "antiferromagnetic", "kind_of_order_is_decided_in_this_method": true, "net_moment_μB_per_formula_unit": 0.0, "site_moments_μB": {"Np": [2.57, -2.57], "Nb": [0.34, -0.34, 0.23, -0.23]}, "with_spin_orbit": {"sizes_of_spin_moments_μB": {"Np": 2.41, "Nb": 0.07}}, "without_it_on_the_same_k_points": {"sizes_of_spin_moments_μB": {"Np": 2.56, "Nb": 0.33}}, "list_of_orders": [{"order": "the ground state's order (spins opposed in none of the Np–Np pairs at 5.94 Å and all at 7.32 Å)", "energy_meV_per_magnetic_atom": -13.0}, {"order": "parallel spins on Np with Nb opposed", "energy_meV_per_magnetic_atom": 0}, {"order": "parallel spins", "energy_meV_per_magnetic_atom": 0.8}, {"order": "spins opposed in 2/3 of the Np–Np pairs at 5.94 Å and none at 7.32 Å", "energy_meV_per_magnetic_atom": 11.1}]}, "structure": {"cell": {"a": 5.948, "c": 7.319}, "sites": [["Ba", "1a", 0, 0, 0], ["Ba", "2d", "1/3", "2/3", 0.3261], ["Np", "1b", 0, 0, 0.5], ["Nb", "2d", "1/3", "2/3", 0.8444], ["O", "3e", 0.5, 0, 0], ["O", "6i", 0.1735, 0.8265, 0.68]], "relaxed_in": "r²SCAN", "starting_structure": "a calculated one from the Alexandria database"}, "ground_state": {"method": "r²SCAN", "program": "dft", "energy_above_hull_meV_per_atom": 39}, "notes_on_the_results": {"notes": ["By their coarse meshes of k-points, the list's energies can be several meV off.", "Spins are parallel out to 5.95 Å, and opposed in all of the Np–Np pairs at 7.32 Å and in all at 9.43 Å. The spins form alternating (001) layers, 7.3 Å apart. The pairs that O bridges at over 140° are Nb–O–Nb at 4.12 Å (180°), all parallel; and Nb–O–Np at 4.26 Å (180°), half opposed.", "This is the lowest state found from 15 collinear starts. The list's distances and energies, per Np, are from rougher runs with fewer k-points, on the structure relaxed from parallel spins. With the two compared states relaxed and with the full k-points, this state lies 12.4 meV per Np below parallel spins. The list leaves out further states, from +8.1 up.", "The ground state's Fermi level lies about 0.7 eV above a gap of about 0.7 eV, with 4 electrons between them for every 30 atoms. r²SCAN puts the filled 5f levels of neptunium too high and the empty ones too low, which can close a gap.", "Spin–orbit coupling takes the ground state's density of states at the Fermi level from 0.29 to 0.37 per eV per atom."]}}